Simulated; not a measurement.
{"formula": "Ag2AlSbSe4", "space_group": "P1", "property": "electric field gradients and quadrupole couplings", "method": {"name": "r²SCAN+rVV10", "program": "dft", "known_error": "In our tests on 74 crystals, 83 quadrupole couplings of various elements lay typically 10% from the measured ones, and within 25% four times in five, though small ones can be far off."}, "notes": ["The gradients are for atoms at rest. Vzz is the tensor's principal value of largest size. A coupling is the size of eQVzz/h, for the isotope's tabulated quadrupole moment Q (Stone, IAEA, INDC(NDS)-0833, 2021). A site's number counts its element's sites in the structure's order.", "Spin–orbit coupling is left out, which can move the gradients at and beside Sb. In our tests it moved some heavy elements' by next to nothing, and Bi's in Bi₂Se₃ by over half.", "The remaining notes are on the crystal's structure and ground state.", "r²SCAN+rVV10 puts Cu's and Ag's filled d levels too high, so such a compound's gap is typically 0.6 to 1.1 eV too narrow, and can close."], "caution": "The crystal's structure or ground state is in some doubt; see the notes after the results.", "values": {"sites": {"Ag1": {"Vzz_1e21_V_per_m2": -5.83, "asymmetry": 0.69}, "Ag2": {"Vzz_1e21_V_per_m2": 1.9, "asymmetry": 0.68}, "Al": {"Vzz_1e21_V_per_m2": 1.45, "asymmetry": 0.61, "isotope": "27Al", "quadrupole_coupling_size_MHz": 5.13, "highest_NQR_line_MHz": 1.45}, "Sb": {"Vzz_1e21_V_per_m2": -10.3, "asymmetry": 0.18, "Vzz_axis": "at 40° to its shortest bond (to Se)", "isotope": "121Sb", "quadrupole_coupling_size_MHz": 135, "highest_NQR_line_MHz": 40.2}, "Se1": {"Vzz_1e21_V_per_m2": 20.0, "asymmetry": 0.78}, "Se2": {"Vzz_1e21_V_per_m2": 12.9, "asymmetry": 0.11}, "Se3": {"Vzz_1e21_V_per_m2": -12.9, "asymmetry": 0.62}, "Se4": {"Vzz_1e21_V_per_m2": 21.2, "asymmetry": 0.28}}}, "structure": {"cell": {"a": 5.296, "b": 6.348, "c": 6.963, "alpha": 73.33, "beta": 66.5, "gamma": 91.36}, "sites": [["Ag", "1a", 0, 0, 0], ["Ag", "1a", 0.169, 0.7369, 0.5325], ["Al", "1a", 0.4588, 0.4712, 0.0587], ["Sb", "1a", 0.6204, 0.2241, 0.5496], ["Se", "1a", 0.1102, 0.1372, 0.2955], ["Se", "1a", 0.3749, 0.7735, 0.8175], ["Se", "1a", 0.631, 0.6264, 0.2638], ["Se", "1a", 0.8324, 0.3437, 0.7946]], "relaxed_in": "r²SCAN+rVV10", "starting_structure": "a calculated one from the Alexandria database"}, "ground_state": {"method": "r²SCAN+rVV10", "program": "dft", "energy_above_hull_meV_per_atom": 86, "magnetic_order": "none"}, "notes_on_the_results": {"notes": ["By Löwdin's projections, Sb's p orbital along the axis of Vzz holds 0.90 electrons, and the two across it 0.80 each on average. These counts move charge from anions to cations, so they compare only between sites with like neighbours, and to about 0.03 electron. In our tests an imbalance of under 0.2 electron followed the gradient poorly.", "The remaining notes are on the crystal's structure and ground state.", "The crystal's relaxation moved far from the starting structure."]}, "run_times": {"this_property": ["r²SCAN+rVV10 single point with electric field gradients (8 atoms, 180 k-points): 15 s on 16 vCPUs (AMD EPYC).", "r²SCAN+rVV10 single point (8 atoms, 180 k-points): 19 s on 16 vCPUs (AMD EPYC).", "Together these used 9.1 vCPU-minutes."]}}